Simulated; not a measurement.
{"property": "binding of a point defect to a dislocation", "host": "SiC", "host_structure": "4H", "dislocation": "basal 90° Shockley partial", "burgers_vector": "1/3⟨1-100⟩, 1.78 Å long", "line": "⟨11-20⟩", "glide_plane": "(0001)", "core": "Si core", "form": "glide set, with the single-period reconstruction, which in r²SCAN lies 0.08 eV/Å above the lowest form found", "defect": "Be in place of Si", "series": ["Substitutes for Si, and its vacancy, at the basal 90° Shockley partial (Si core; single period) in 4H-SiC, by defect", "Be in place of Si at the dislocations of 4H-SiC, by dislocation"], "definition": "The defect's energy in the perfect crystal less that at its best place found at the core, each over the same cell without it, so that a positive value means attraction. The defect is defined by the atoms added and removed, and may take any shape. The main value has the Fermi level at the middle of each method's own gap, and on each side the charge that HSE06 makes stable there, among those found. The cores' own bands keep their filling.", "cell": "A periodic cell of 896 atoms, 12.3 Å long along the line, has two straight dislocations of opposite sign, joined by a ribbon of single Shockley stacking fault. Each lies 19 Å from the nearest other, and the cell was strained to cancel its mean stress, except along the line. The two cores are chemically unlike. One dislocation takes the defect.", "method": "Plane-wave PAW DFT in our DFT code, at 0 K, with no vibrations or spin–orbit coupling. Every run has a cutoff of 330 eV (the middle of its fade, and below the program's default for many elements) and Gaussian smearing of 0.01 eV. r²SCAN relaxed the structures, at its own lattice. The values in HSE06 and a dielectric-dependent r²SCAN hybrid (15.1% exact exchange, which is 1/ε∞ in r²SCAN) are single points on those. Each supercell's energy follows our DFT code's search for lower electronic states, magnetic ones included. The reference is a perfect supercell of 896 atoms with the same length along the line. Forces are under 0.02 eV/Å, at the k-point (¼, ¼, ¼). Charged cells have Kumagai and Oba's correction, with r²SCAN's static permittivity (a mean of 10.0), and the two cells are aligned by the potential at the atoms farthest from the cores. A charge counts only where our own test finds its carriers bound to the defect, and not spread through the cell or along a core. A carrier that only a hybrid's own relaxation would trap is missed.", "search": "At the core the learned potential PET-MAD made 57 relaxations, from unlike sites and from random leaps. At each charge of the main search another learned potential relaxed 33 starts. DFT relaxed 20 structures: the lowest of those and some sites picked for their strain or bonding, and at other charges its own lowest and some with a bond opened. The perfect crystal was searched likewise, with 11 in DFT.", "known_errors": "This kind of calculation missed its small check against measurements. In Si, r²SCAN binds neutral O 44% and neutral B 90% more strongly than measured, and neutral Au 53% more weakly, though measurements average over sites. A weaker check of sites, mostly against images of nitride alloys, passed with 9 of 10: in eight cases in GaN, AlN and diamond (four from one experiment) r²SCAN puts the solute on the observed side of the core, as its size alone would, and in GaN it picks the dislocation that gathers more Al, but not the one that gathers more Mg. Binding energies in other hosts, and the charge levels, are unchecked. In 15 repeats, a cell with 1.8 times the atoms changed r²SCAN's binding by 0.025 eV (3%) on average, and by up to 0.08 eV (20%) for a charged dopant in GaAs. In 5, a longer line changed it by 0.016 eV (1%) on average. In 29 random cases, two searches from different seeds, one twice as wide and neither with exchanges of atoms, gave main values within 0.05 eV in 25. For a vacancy and an interstitial in SiC they differed by 0.6 and 0.7 eV (19 and 66%). In 6 cases the energy at some charge differed by over 0.1 eV, so the other charges and the levels are less sure. On 67 bindings in 14 semiconductors, r²SCAN in VASP differed by 0.024 eV (2%) on average, and at most by 0.18 eV (43%), for Cu in InP. That leaves out five in which VASP ended in another spin state, and those in which it gave no value. In 58 tests of r²SCAN, PBEsol and RPBE on small cells, these settings gave forces within 0.5% of those at 600 eV with the default cores.", "doubts": ["Some of these results are doubtful; see the notes after them."], "charge": {"at_the_core": 0, "in_the_perfect_crystal": -2}, "binding_energy_eV": {"r²SCAN": 2.07, "HSE06": 2.34, "dielectric-dependent r²SCAN hybrid": 2.24}, "agreement": "All find attraction. They span 0.27 eV, or 12% of their mean size.", "by_charge": {"+2": {"r²SCAN at the core": "3 C at 1.73–1.80 Å, 0.0 μB", "r²SCAN in the perfect crystal": "leaves holes in a band"}, "+1": {"r²SCAN at the core": "3 C at 1.74–1.80 Å, 1.0 μB", "r²SCAN in the perfect crystal": "not calculated"}, "0": {"r²SCAN at the core": "3 C at 1.75–1.81 Å, 0.0 μB", "r²SCAN in the perfect crystal": "4 C at 1.80–2.20 Å, 2.0 μB", "binding_eV": {"r²SCAN": 3.72, "HSE06": 4.1}}, "−1": {"r²SCAN at the core": "3 C at 1.77–1.79 Å, 1.0 μB", "r²SCAN in the perfect crystal": "4 C at 1.83–2.26 Å, 1.0 μB", "binding_eV": {"r²SCAN": 2.1, "HSE06": 2.15}}, "−2": {"r²SCAN at the core": "3 C at 1.76–1.77 Å, 0.0 μB", "r²SCAN in the perfect crystal": "4 C at 1.90–1.91 Å, 0.0 μB", "binding_eV": {"r²SCAN": 0.89, "HSE06": 0.85}}}, "charge_levels": {"about": "Transitions between the charges that count, in eV above the perfect crystal's valence edge, so with no shallow, hydrogen-like ones. HSE06 has only the charges that r²SCAN makes stable, or nearly so, in or near its gap, at the core or in the crystal. The core's are given only within the window in which the clean core stays neutral, as judged by the clean array's bands and by opening a bond to trap two carriers.", "r²SCAN": {"crystal's_gap": 2.61, "in_the_perfect_crystal": {"0/−1": 0.14, "−1/−2": 0.81}, "window": [0.51, 2.07], "at_the_core": {"0/−1": 1.76, "−1/−2": 2.02}, "binding_eV_with_the_Fermi_level_at_the_window's_ends": [3.36, 0.89]}, "HSE06": {"crystal's_gap": 3.14, "in_the_perfect_crystal": {"0/−1": 0.26, "−1/−2": 1.12}, "window": [0.76, 2.61], "at_the_core": {"+2/0": 0.8, "0/−1": 2.21, "−1/−2": 2.42}, "binding_eV_with_the_Fermi_level_at_the_window's_ends": [3.69, 0.85]}}, "by_place": {"about": "r²SCAN's binding at each unlike place that it relaxed, with the charge 0 there and in the perfect crystal. It leaves out 1 where the defect didn't hold that charge or the other dislocation changed, which may be lower. The crystal has hexagonal and cubic sites, and the reference is the lower, so a place of the other sort includes their difference.", "columns": ["x from the core's middle (Å)", "y", "the clean site's volume (% over the crystal's)", "nearest atoms", "binding (eV)"], "rows": [[1.3, 0.8, 10.5, "3 C at 1.75–1.81 Å, with 0 μB, for 2 in the crystal", 3.72], [-1.5, 0.8, 13.2, "3 C at 1.75–1.81 Å, with 0 μB, for 2 in the crystal", 3.5], [1.3, 0.8, 10.5, "3 C at 1.75–1.81 Å, with 0 μB, for 2 in the crystal", 3.24], [-1.4, 0.8, 13.2, "3 C at 1.76–1.79 Å, with 0 μB, for 2 in the crystal", 2.97], [1.3, 0.8, 10.5, "3 C at 1.75–1.79 Å, with 0 μB, for 2 in the crystal", 2.91], [-2.2, 3.2, -5.6, "4 C at 1.83–1.91 Å, with 0 μB, for 2 in the crystal", 1.5]]}, "structures_in_r²SCAN": {"about": "Of the main states. Atoms are given in Å from the guest, with z along the line, and at the core y normal to (0001). The crystal's nearest neighbours are 1.89 Å apart. A Löwdin charge depends on its basis, and suits only a comparison of the two places.", "clean_core": {"period_ang": 3.08, "in_6.16_ang_of_line": {"rings_of_3_4_5_or_7_atoms": {"5": 2, "7": 6}, "atoms_without_their_four_usual_neighbours": {"Si bonded to 3 C and 1 Si": 4}}, "shortest_and_longest_bonds_ang": {"Si–C": [1.84, 2.02], "Si–Si": [2.39, 2.39]}, "least_and_greatest_bond_angle_deg": [95, 134]}, "at_the_core": {"ang_from_the_core's_middle": 1.6, "side": "the extra half-plane's (compressed)", "clean_site's_Voronoi_volume_percent_over_the_crystal's": 10.5, "clean_site's_neighbours": {"C": 3, "Si": 1}, "electron's_potential_energy_at_the_clean_site_over_the_far_atoms'_eV": 0.27, "nearest_atoms": "3 C at 1.75–1.81 Å", "ang_off_its_site": 0.38, "host_atoms_that_moved_over_0.3_bonds": 0, "Lowdin_charge_e": 1.5, "moment_added_to_the_cell_muB": 0.0, "atoms": ["Be 0.00 0.00 0.00", "C -0.12 1.74 0.06", "C 0.54 -0.85 1.43", "C 0.09 -0.79 -1.63", "Si 2.17 -0.20 -1.53", "Si 2.28 -0.25 1.53", "Si -2.48 -0.12 -1.32", "Si 1.61 2.31 0.06", "Si -0.25 -0.08 2.88", "Si -0.91 2.35 -1.47", "Si -0.94 2.38 1.58", "Si -0.02 -2.68 -1.49", "Si 0.10 -2.66 1.56", "Si -2.42 -0.08 1.93", "C -3.06 -0.84 0.27", "C 3.06 -0.89 -0.03", "C 2.43 1.66 -1.50", "Si -0.34 -0.07 -3.32", "C 2.46 1.64 1.57"]}, "in_the_perfect_crystal": {"nearest_atoms": "4 C at 1.90–1.91 Å", "ang_off_its_site": 0.0, "host_atoms_that_moved_over_0.3_bonds": 0, "Lowdin_charge_e": 1.51, "moment_added_to_the_cell_muB": 0.0, "charge_correction_eV": 0.28, "atoms": ["Be 0.00 0.00 0.00", "C -0.89 -0.63 1.55", "C -0.89 -0.63 -1.55", "C 1.79 -0.63 0.00", "C 0.00 1.91 0.00", "Si -2.62 -0.01 1.53", "Si -2.62 -0.01 -1.53", "Si -0.87 2.49 1.50", "Si -0.87 2.49 -1.50", "Si 1.74 2.49 0.00", "Si 2.64 -0.01 -1.50", "Si 2.64 -0.01 1.50", "Si -0.02 -0.01 3.04", "Si -0.02 -0.01 -3.04", "Si 1.77 -2.47 0.00", "Si -0.88 -2.47 -1.53", "Si -0.88 -2.47 1.53"]}}, "notes_on_the_results": {"doubts": ["With the guest replaced by Si again, the dislocation relaxed up to 0.33 eV below the clean cell in r²SCAN. In every method such a fall is taken off the binding of each state whose core has changed in that way, which the main one's hasn't. A state that is only about halfway there is unsure by the whole fall, and a level includes any difference between its two charges' falls."]}, "run_times": ["r²SCAN relaxation of the host alone in the dipole's cell, with a search for lower electronic states, in our DFT code (896 atoms): 529 s on 32 vCPUs (AMD EPYC).", "a search of a defect's sites and shapes, with the learned potential PET-MAD, 2 runs (896 atoms): 188 to 300 s each on 16 vCPUs (AMD EPYC, Intel Xeon).", "r²SCAN relaxation of the defect in the dipole's cell, with a search for lower electronic states, in our DFT code, 20 runs (896 atoms): 34 to 162 s each on one H100.", "relaxations with a learned potential, and not DFT, 9 runs (896 atoms): 5 to 14 s each on one shared H100.", "r²SCAN relaxation of the host after the guest has left, in the dipole's cell, with a search for lower electronic states, in our DFT code, 6 runs (896 atoms): 34 to 51 s each on one H100.", "HSE06 single point of the defect in the dipole's cell, with a search for lower electronic states, in our DFT code, 5 runs (896 atoms): 60 to 66 s each on one H100.", "HSE06 single point of the host alone in the dipole's cell, with a search for lower electronic states, in our DFT code (896 atoms): 61 s on one H200.", "HSE06 single point of the host after the guest has left, in the dipole's cell, with a search for lower electronic states, in our DFT code, 2 runs (896 atoms): 60 to 61 s each on one H100.", "r²SCAN relaxation of carriers that the clean core traps, in the dipole's cell, with a search for lower electronic states, in our DFT code, 2 runs (896 atoms): 951 to 1,239 s each on 32 vCPUs (AMD EPYC).", "HSE06 single point of carriers that the clean core traps, in the dipole's cell, with a search for lower electronic states, in our DFT code (896 atoms): 58 s on one H100.", "dielectric-dependent r²SCAN hybrid single point of the defect in the dipole's cell, with a search for lower electronic states, in our DFT code (896 atoms): 86 s on one H100.", "dielectric-dependent r²SCAN hybrid single point of the host alone in the dipole's cell, with a search for lower electronic states, in our DFT code (896 atoms): 83 s on one H100.", "r²SCAN relaxation of the host alone in the perfect supercell, with a search for lower electronic states, in our DFT code (896 atoms): 455 s on 32 vCPUs (AMD EPYC).", "r²SCAN relaxation of the defect in the perfect supercell, with a search for lower electronic states, in our DFT code, 11 runs (896 atoms): 32 to 186 s each on one H100.", "HSE06 single point of the defect in the perfect supercell, with a search for lower electronic states, in our DFT code, 3 runs (896 atoms): 63 to 132 s each on one H100.", "HSE06 single point of the host alone in the perfect supercell, with a search for lower electronic states, in our DFT code (896 atoms): 61 s on one H200.", "dielectric-dependent r²SCAN hybrid single point of the defect in the perfect supercell, with a search for lower electronic states, in our DFT code (896 atoms): 85 s on one H100.", "dielectric-dependent r²SCAN hybrid single point of the host alone in the perfect supercell, with a search for lower electronic states, in our DFT code (896 atoms): 88 s on one H100."]}